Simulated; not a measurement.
{"molecule": "CH2SiMe3", "what": "The cross section and rate for the ionisation of trimethylsilylmethyl radical by electrons, with its polarisability, in the gas", "formula": "C4H11Si", "smiles": "[CH2][Si](C)(C)C", "about": "Each species is calculated as one molecule in vacuum, in its lowest form found. Molecules are chosen to fill series, and some have never been made.", "series": ["The ions of the methyl radicals CH2X, in the gas"], "method": {"structure": "The lowest form found of the neutral, a doublet, from starts that the learned potential OrbMol-v2 proposed. It was relaxed in ωB97X-D3(BJ), in PySCF.", "cross_section": "The binary-encounter-Bethe (BEB) model of Kim and Rudd (Phys. Rev. A 50, 3954), a formula with no fitted constant, on the binding and kinetic energies of Hartree–Fock orbitals from PySCF 2.15.1. Those are in def2-TZVP. The level with the largest share (97%) of the orbital that ωB97X-D3(BJ)'s ion lacks is moved to ωB97M-V's vertical ionisation energy, as is any that lies above that, and the others keep Hartree–Fock's energies, which are often too deep. The rates depend strongly on those levels, so they're rougher than the peak. It's the total over all the ions that a collision gives, but leaves out excitation followed by autoionisation. Orbitals of like energies are listed together. Atoms beyond Ne have that basis uncontracted, and SBKJC core potentials, after Huo and Kim (Chem. Phys. Lett. 319, 576). Ionisation from those cores is left out.", "on_G₀W₀'s_levels": "The same sum, on ωB97X-D3(BJ)'s orbitals in that basis, with their binding energies from PySCF's G₀W₀ (density-fitted, by analytic continuation), and with no level moved. Each estimates a band of the photoelectron spectrum, without spin–orbit coupling, though beyond about 20 eV a real band often breaks up into satellites. Levels that DFT puts deeper than 40 eV only keep DFT's energies, and are marked so. A level's make-up is Löwdin's, in the free atoms' orbitals. Each spin has levels of its own, which only roughly stand for the ion's multiplets.", "dipole_and_polarisability": "ωB97M-V without its VV10 term, in PySCF, with all electrons in x2c-TZVPPall and diffuse functions. The polarisability is the electronic part alone, from the dipole in small static fields."}, "checks_against_measurements": ["On 13 measured peak cross sections of main-group molecules (etchants, CO2 and halides of Si, Ga, Ge and Sn), BEB on Hartree–Fock's levels is off by a mean of 1.54 Å² (20.6%), and it misses the limits that were set beforehand (20% in values, 50% in their differences, and 85% of those with the right sign). Its mean signed error is -9.8%, and its largest is 3.71 Å². Its differences between related molecules are 38% off, and 10 of the 11 that are clearly not zero have the right sign. On those 13, BEB on G₀W₀'s levels is off by 22.7%, and misses the limits too. On 7 more (alcohols, oxides of nitrogen and C2H2), which are too few to judge, the two are off by 12.5% and 20.6%, or 16.1% and 19.5% with a rough value for SiMe4.", "The rates, and the cross sections away from the peak, aren't checked.", "On 240 measured photoelectron bands up to 20 eV, of 50 small closed-shell molecules with no metal (matched in order), G₀W₀ is off by a mean of 0.24 eV (1.6%) and at most 1.0 eV, which passes the limit of 3% that was set beforehand. On 58 measured first bands of closed shells, many with heavy atoms, G₀W₀ is off by a mean of 0.15 eV (1.3%) and at most 0.5 eV, which passes the limit of 3% that was set beforehand. Radicals' aren't checked.", "On 16 measured polarisabilities (of hydrides, halides, three metallocenes and OsO4), ωB97M-V is off by a mean of 0.31 Å³ (3.6%), which passes the limit of 6% that was set beforehand, as do its trends. It had no case like this one, so this counts as unchecked."], "vertical_ionisation_energy_eV": {"ωB97M-V": 8.63, "PBE0-D3(BJ)": 8.67, "r²SCAN-D4": 8.67, "B2GP-PLYP-D3(BJ)": 8.68, "CCSD(T)": 8.73}, "Hartree–Fock_orbitals_[binding_eV,kinetic_eV,electrons]": [[10.0, 31.2, 1, "moved to the ionisation energy"], [11.6, 28.5, 3], [12.0, 28.3, 2], [12.5, 29.5, 1], [14.4, 26.4, 5], [14.6, 25.5, 1], [15.1, 24.2, 4], [15.5, 23.5, 4], [17.1, 21.0, 2], [22.8, 32.0, 1], [24.9, 33.3, 5], [26.4, 27.8, 2], [304.7, 435.9, 8]], "BEB_cross_section_Å²": {"10 eV": 0.132, "12 eV": 0.386, "15 eV": 1.56, "20 eV": 5.05, "30 eV": 9.97, "50 eV": 13.9, "70 eV": 14.6, "100 eV": 14.1, "200 eV": 10.9, "500 eV": 6.3, "1000 eV": 3.79}, "its_peak": {"eV": 71, "Å²": 14.6}, "BEB_rate_coefficient_for_Maxwellian_electrons_m³_per_s": {"kT = 2 eV": {"value": 3e-16, "with_the_methods'_highest_and_lowest_ionisation_energies": [2.9e-16, 3e-16]}, "kT = 3 eV": {"value": 2.5e-15, "with_the_methods'_highest_and_lowest_ionisation_energies": [2.5e-15, 2.5e-15]}, "kT = 5 eV": {"value": 1.8e-14, "with_the_methods'_highest_and_lowest_ionisation_energies": [1.8e-14, 1.8e-14]}, "kT = 10 eV": {"value": 9.8e-14, "with_the_methods'_highest_and_lowest_ionisation_energies": [9.8e-14, 9.8e-14]}}, "on_G₀W₀'s_levels": {"G₀W₀_levels_[binding_eV,kinetic_eV,electrons,make-up]": [[9.0, 31.5, 1, "96% C 2p"], [10.9, 29.1, 3, "69% C 2p"], [11.2, 29.0, 2, "68% C 2p"], [11.6, 30.2, 1, "67% C 2p"], [13.6, 27.0, 5, "58% C 2p, 39% H 1s"], [13.8, 26.0, 1, "60% C 2p, 37% H 1s"], [14.3, 24.6, 4, "60% C 2p, 35% H 1s"], [14.7, 23.7, 4, "59% C 2p, 32% H 1s"], [15.8, 21.4, 2, "60% C 2p, 20% Si 3s"], [20.8, 33.6, 1, "52% C 2s, 33% H 1s"], [22.0, 34.1, 5, "53% C 2s, 36% H 1s"], [23.1, 27.6, 2, "48% C 2s, 30% H 1s"], [278.9, 435.5, 8, "99% C 1s", "DFT's"]], "BEB_cross_section_Å²": {"10 eV": 0.0898, "12 eV": 0.551, "15 eV": 2.15, "20 eV": 6.1, "30 eV": 11.5, "50 eV": 15.5, "70 eV": 16.2, "100 eV": 15.4, "200 eV": 11.9, "500 eV": 6.81, "1000 eV": 4.08}, "its_peak": {"eV": 68, "Å²": 16.2}, "BEB_rate_coefficient_for_Maxwellian_electrons_m³_per_s": {"kT = 2 eV": 3.6e-16, "kT = 3 eV": 3.1e-15, "kT = 5 eV": 2.1e-14, "kT = 10 eV": 1.1e-13}, "agreement": "Its first level, at 8.97 eV, is 4% above ωB97M-V's vertical ionisation energy. Its peak is 11% above that on Hartree–Fock's levels, and its rate at kT = 3 eV is 23% above theirs."}, "in_ωB97M-V": {"dipole_moment_D": 0.06, "mean_polarisability_Å³": 11.6}, "atoms_in_ωB97X-D3(BJ)_Å": "C 0.000 0.000 0.000; Si -0.012 0.617 -1.746; C 1.750 0.714 -2.378; C -0.817 2.308 -1.800; C -0.989 -0.557 -2.839; H 0.773 -0.674 0.389; H -0.788 0.242 0.723; H 2.240 -0.272 -2.333; H 1.773 1.054 -3.426; H 2.350 1.418 -1.779; H -1.847 2.267 -1.411; H -0.256 3.038 -1.194; H -0.863 2.688 -2.833; H -2.033 -0.644 -2.498; H -0.547 -1.566 -2.835; H -1.001 -0.195 -3.881", "run_times": ["ωB97X-D3(BJ) relaxations of a neutral species, with its vibrations, and its single points in four functionals and with spin–orbit coupling, and its ions at that structure, its Hartree–Fock orbitals and its dipole in small fields, in PySCF (16 atoms): 554 s on 4 vCPUs (AMD EPYC).", "ωB97X-D3(BJ) single points of a neutral and its cation, with the neutral's Hartree–Fock orbitals and G0W0 levels, in PySCF (16 atoms): 71 s on 4 vCPUs (AMD EPYC)."]}